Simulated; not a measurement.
{"formula": "Ba3Pt7In2", "space_group": "R-3m", "property": "Bader charges", "method": {"name": "r²SCAN, with Bader's analysis of the density", "program": "our DFT code", "known_error": "In our tests on over 100 crystals, our DFT code's and VASP's mean charges of an element differed by 0.01 e in the median, and by about 0.3 e at most, in perchlorates, where our DFT code's match a calculation with all the electrons."}, "notes": ["Sites are numbered by element in the order of the structure's list, and are given only where an element's atoms differ by 0.05 e or more.", "A Bader charge is not an oxidation state: in a salt it's usually smaller, and in an alloy it also counts how the atoms share the space.", "Our own script averages the atoms' charges, and gives any maximum of the density on a bond between two like atoms of a non-metal or metalloid to those atoms.", "Electrons between the atoms, as in an electride, count as an atom's unless the density has a maximum there.", "The values leave out spin–orbit coupling."], "structure": {"cell": {"a": 5.814, "c": 26.578}, "sites": [["Ba", "3a", 0, 0, 0], ["Ba", "6c", 0, 0, 0.141], ["Pt", "3b", 0, 0, 0.5], ["Pt", "18h", 0.1632, 0.8368, 0.4144], ["In", "6c", 0, 0, 0.3314]], "relaxed_in": "r²SCAN", "starting_structure": "a calculated one from the Alexandria database"}, "values": {"mean_charges_e": {"Ba": 1.27, "Pt": -0.73, "In": 0.66}, "charges_of_unlike_sites_e": {"Pt1": -0.61, "Pt2": -0.76}, "mean_basin_volumes_Å3": {"Ba": 23.2, "Pt": 22.4, "In": 16.4}}, "ground_state": {"method": "r²SCAN", "program": "our DFT code", "energy_above_hull_meV_per_atom": 33, "magnetic_order": "none"}, "run_times": {"this_property": ["Our DFT code, r²SCAN single point with Bader charges (12 atoms, 392 k-points): 47 s on 4 vCPUs (Intel Xeon)."]}}